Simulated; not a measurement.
{"formula": "Ca2InTaO6", "space_group": "P2_1/c", "property": "Bader charges", "method": {"name": "r²SCAN, with Bader's analysis of the density", "program": "our DFT code", "known_error": "In our tests on over 100 crystals, our DFT code's and VASP's mean charges of an element differed by 0.01 e in the median, and by about 0.3 e at most, in perchlorates, where our DFT code's match a calculation with all the electrons."}, "notes": ["A Bader charge is not an oxidation state: in a salt it's usually smaller, and in an alloy it also counts how the atoms share the space.", "Our own script averages the atoms' charges, and gives any maximum of the density on a bond between two like atoms of a non-metal or metalloid to those atoms.", "The values leave out spin–orbit coupling.", "The remaining notes are on the crystal's structure and ground state.", "In a wide-gap oxide of Ti, V, Nb, Ta, Mo or W, the gap in r²SCAN is typically 0 to 15% below the measured edge of absorption, by our tests."], "structure": {"cell": {"a": 5.514, "b": 5.718, "c": 9.634, "beta": 124.73}, "sites": [["Ca", "4e", 0.2329, 0.0544, 0.7472], ["In", "2a", 0, 0, 0], ["Ta", "2d", 0.5, 0, 0.5], ["O", "4e", 0.157, 0.1898, 0.4488], ["O", "4e", 0.2549, 0.7126, 0.4404], ["O", "4e", 0.3667, 0.0405, 0.2611]], "relaxed_in": "r²SCAN", "starting_structure": "a calculated one from the Materials Project"}, "values": {"mean_charges_e": {"Ca": 1.61, "In": 1.98, "Ta": 3.0, "O": -1.37}, "mean_basin_volumes_Å3": {"Ca": 11.6, "In": 11.3, "Ta": 8.9, "O": 13.6}}, "ground_state": {"method": "r²SCAN", "program": "our DFT code", "energy_above_hull_meV_per_atom": 0, "magnetic_order": "none"}, "run_times": {"this_property": ["Our DFT code, r²SCAN single point with Bader charges (20 atoms, 150 k-points): 12 s on 16 vCPUs (AMD EPYC)."]}}